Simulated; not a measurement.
{"formula": "BaCoF4", "space_group": "Cmc2_1", "property": "relaxed structure and ground state", "method": {"name": "BLYP", "program": "dft", "in_general": "The crystal is relaxed with density functional theory in a plane-wave PAW code, using BLYP, a GGA functional, with spin. DFT starts from a learned potential's guess (PET-MAD or PET-OMat) where that lies near the starting structure, and from the starting structure too where the guess goes far. A few collinear magnetic orders are tried wherever a moment survives, and the relaxation keeps the starting symmetry unless such an order lowers it. All this is at 0 K, for perfectly ordered crystals, without zero-point energy, spin–orbit coupling, a Hubbard U or long-range dispersion forces."}, "values": {"volume_Å3_per_atom": 16.1, "density_g_per_cm3": 4.68, "formation_energy_eV_per_atom": -2.965, "band_gap_eV": 0.79, "least_direct_gap_eV": 0.79, "magnetic_order": "antiferromagnetic", "net_spin_moment_μB_per_formula_unit": 0.0, "largest_atomic_spin_moment_μB": 2.51}, "structure": {"cell": {"a": 4.255, "b": 15.116, "c": 6.009}, "sites": [["Ba", "4a", 0, 0.1497, 0], ["Co", "4a", 0, 0.4148, 0.0464], ["F", "4a", 0, 0.0791, 0.5606], ["F", "4a", 0, 0.3012, 0.2364], ["F", "4a", 0, 0.339, 0.7681], ["F", "4a", 0, 0.4696, 0.3706]], "relaxed_in": "BLYP", "starting_structure": "a measured one from the Crystallography Open Database", "before_relaxation": {"space_group": "Cmc2_1", "cell": {"a": 4.217, "b": 14.657, "c": 5.866}, "sites": [["Ba", "4a", 0, 0.1476, 0], ["Co", "4a", 0, 0.4129, 0.0395], ["F", "4a", 0, 0.0796, 0.5461], ["F", "4a", 0, 0.3004, 0.2392], ["F", "4a", 0, 0.3332, 0.7642], ["F", "4a", 0, 0.4716, 0.3604]]}}, "measured": ["Measured at an unlisted temperature: a = 4.217 Å, b = 14.657 Å and c = 5.866 Å (Kim et al., Journal of the American Chemical Society, 2010; COD 4103704). The relaxed volume is 6.6% larger. In the measured cell, the relaxed fractional coordinates put every atom within 0.09 Å of its measured place."], "notes_on_the_results": {"notes": ["Relaxed BaCoF₄: space group Cmc2_1, 12 atoms in the primitive cell, 16.10 Å³ per atom, 4.68 g/cm³", "Neighbours: Ba has 11 F at 2.67 to 3.53 Å [2 more F at 4.11 Å]. Co has 6 F at 2.03 to 2.13 Å [CoF₆ octahedron, angles 79 to 98°]. F1 has 2 Co at 2.13 Å (173° apart) and 3 Ba (1 at 2.85, 1 at 3.48 and 1 at 3.53 Å). F2 has 1 Co at 2.06 Å and 3 Ba (1 at 2.70 and 2 at 2.75 Å). F3 has 1 Co at 2.03 Å and 3 Ba (2 at 2.67 and 1 at 3.18 Å). F4 has 2 Co at 2.04 and 2.12 Å (144° apart) and 2 Ba at 2.90 Å. The shortest Ba–Co distance is 3.59 Å and Co–Co 3.96 Å.", "Formation energy: −2.965 eV per atom, from bcc Ba (space group Im-3m), ferromagnetic hcp Co (space group P6_3/mmc) and F₂ molecules.", "Magnetism: antiferromagnetic, with no net moment. Spins are opposed in all of the Co–Co pairs at 3.96 Å and in all at 4.26 Å. The spins form alternating (112) layers, 2.4 Å apart. The pairs that F bridges at over 140° are Co–F–Co at 3.96 Å (144°) and 4.26 Å (173°), all opposed. The moments within atomic spheres, whose radii are about 0.4 of each atom's shortest bond and so grow with it, are Co ±2.51, F2 ±0.04, F3 ±0.05 μB.", "This is the lowest state found from nine collinear starts. On the structure to which parallel spins first relaxed, rougher runs with fewer k-points give the states these energies in meV per Co, by the share of Co–Co pairs that are opposed: this order (all at 3.97 Å, all at 4.24 Å and half at 6.20 Å), −39; half at 3.97 Å, all at 4.24 Å and half at 6.20 Å, −35; none at 3.97 Å, all at 4.24 Å and half at 6.20 Å, −30; all at 3.97 Å, none at 4.24 Å and none at 6.20 Å, −10.1; parallel, 0. With each relaxed and with the full k-points, this state lies 46 meV per Co below parallel spins. The list leaves out further states, from −10.1 up.", "Parallel spins gain 6.1 meV per Co by a distortion that changes the crystal's symmetry, to which an opposed order led, and the comparison allows for that.", "This order strains the crystal by up to 0.2% and shifts atoms by up to 0.01 Å, which is averaged out in the structure above.", "Band gap (BLYP): 0.79 eV, direct. That is in the zone of the magnetic cell, which is twice as large as the crystal's primitive cell and folds its bands."]}, "run_times": {"this_calculation": ["BLYP single point, 15 runs: from 9 s (12 atoms, 72 k-points, light settings) to 47 s (12 atoms, 288 k-points, spin-polarised) on 4 vCPUs, summing to 6.0 min.", "BLYP single point, 4 runs (24 atoms, spin-polarised): from 9 s (40 k-points, light settings) to 30 s (96 k-points) on 16 vCPUs (AMD EPYC), summing to 77 s.", "BLYP relaxation, 3 runs (spin-polarised): from 19 s (12 atoms, 135 k-points, 7 steps) to 52 s (24 atoms, 48 k-points, 8 steps) on 16 vCPUs, summing to 98 s.", "BLYP single point with band energies, 2 runs (24 atoms, 96 k-points, spin-polarised): 37 s (bands at 31 k-points) and 78 s (bands at 112 k-points) on 16 vCPUs (AMD EPYC).", "Together these used 1.7 vCPU-hours."]}}